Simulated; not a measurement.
{"formula": "Ni2Ga2Al", "space_group": "P-3m1", "property": "relaxed structure and formation energy", "method": {"name": "r²SCAN", "program": "dft", "known_error": "On alloys and other crystals with few anions or none in our tests, it missed measured formation enthalpies by 0.05 eV per atom and volumes by 1.5% on average. Its competing phases and elements may have used any of our builds. Put on one zero, their energies agreed within 0.13 meV per atom in nine of ten, but about one magnetic run in fifty ended in another state."}, "notes": ["A learned potential took the relaxation's first steps, and DFT finished it. No distortion of lower symmetry was looked for, except any that an order of spins or orbitals brings, so the crystal may be unstable against one.", "The hull is built from a list of measured and predicted phases of these elements, in the same method. Most of those were relaxed by a learned potential and then loosely by DFT, which in a few left the potential's cell as it was.", "In our tests the cohesive energies of 22 transition metals missed by 0.4 eV per atom on average, and a compound carries its elements' errors in proportion.", "The states at the Fermi level are averaged over about 0.1 eV.", "The formation energy is relative to ferromagnetic fcc Ni, α-Ga and fcc Al.", "Our list of phases has no other structure of this formula, so none was compared."], "values": {"formation_energy_eV_per_atom": -0.507, "energy_above_hull_meV_per_atom": 0, "cohesive_energy_eV_per_atom": 4.22, "band_gap_eV": 0.0, "states_at_fermi_level_per_eV_per_atom": 0.25, "unenhanced_sommerfeld_coefficient_mJ_per_K2_per_mol_of_atoms": 0.58, "density_g_per_cm3": 6.98, "volume_Å3_per_atom": 13.5, "magnetic_order": "none", "dimensions_of_bonding": 3, "is_polar": false, "nearest_neighbours_Å": {"Ni–Ga": 2.41, "Ni–Al": 2.42}, "neighbours": {"Ni": "5 Ga (1 at 2.41, 1 at 2.42 and 3 at 2.54 Å), 3 Al at 2.42 Å and 3 Ni at 2.69 Å", "Ga": "5 Ni (1 at 2.41, 1 at 2.42 and 3 at 2.54 Å), 3 Ga at 2.70 Å and 3 Al at 2.89 Å", "Al": "6 Ni at 2.42 Å and 6 Ga at 2.89 Å"}, "lowest_mixture_of_other_formulas": [{"formula": "Ni6Ga8Al", "space_group": "R-3", "share_of_atoms": 0.75, "formation_energy_eV_per_atom": -0.453, "structure_is_from": "Alexandria"}, {"formula": "Ni2Al3", "space_group": "P-3m1", "share_of_atoms": 0.25, "formation_energy_eV_per_atom": -0.64, "structure_is_from": "the Materials Project"}], "energy_above_that_mixture_meV_per_atom": -7}, "structure": {"cell": {"a": 4.02, "c": 4.823}, "sites": [["Ni", "2d", "1/3", "2/3", 0.1419], ["Ga", "2d", "1/3", "2/3", 0.643], ["Al", "1a", 0, 0, 0]], "relaxed_in": "r²SCAN", "before_relaxation": {"source": "a calculated one from the Open Quantum Materials Database", "space_group": "P-3m1", "cell": {"a": 4.055, "c": 4.887}, "sites": [["Ni", "2d", "1/3", "2/3", 0.142], ["Ga", "2d", "1/3", "2/3", 0.6428], ["Al", "1a", 0, 0, 0]]}}, "notes_on_the_results": {"notes": ["The relaxed crystal is itself among the listed phases, one from OQMD.", "No lower state came from starting with parallel spins."]}, "run_times": {"relaxation_and_ground_state": ["The learned potential PET-OMat, first guess at the structure, which DFT may not use (5 atoms): 9 s on 4 vCPUs (Intel Xeon).", "r²SCAN single point, 5 runs (5 atoms): from 6 s (144 k-points, spin-polarised) to 9 s (486 k-points, spin-polarised, light settings) on 4 vCPUs (AMD EPYC), summing to 38 s.", "r²SCAN relaxation (5 atoms, 648 k-points, 6 steps): 11 s on 4 vCPUs (AMD EPYC).", "r²SCAN relaxation (5 atoms, 1,470 k-points, 5 steps): 10 s on 16 vCPUs (AMD EPYC).", "r²SCAN single point with band energies (5 atoms, 800 k-points, bands at 376 k-points): 14 s on 4 vCPUs (AMD EPYC).", "Together these used 7.5 vCPU-minutes."]}}